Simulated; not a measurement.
{"formula": "SrAgSn", "space_group": "P-6m2", "property": "electron–phonon coupling and superconductivity", "method": {"name": "An attempt at harmonic phonons and their coupling to the electrons by linear response in PBEsol, with spin–orbit coupling", "program": "dft", "known_error": "In our tests on 11 heavy superconductors it gave 0.4 to 3.4 times the measured transition temperatures, and typically 0.8 times."}, "notes": ["The second relaxation has no spin–orbit coupling.", "It's in PBEsol since we don't run r²SCAN's linear response with spin–orbit coupling."], "caution": "The crystal's structure or ground state is in some doubt; see the notes after the results.", "values": {"electron_phonon_coupling_lambda": null, "superconducting_temperature_K": null}, "structure": {"cell": {"a": 4.92, "c": 3.962}, "sites": [["Sr", "1a", 0, 0, 0], ["Ag", "1d", "1/3", "2/3", 0.5], ["Sn", "1f", "2/3", "1/3", 0.5]], "relaxed_in": "r²SCAN", "starting_structure": "a calculated one from the Alexandria database"}, "ground_state": {"method": "r²SCAN", "program": "dft", "energy_above_hull_meV_per_atom": 20, "magnetic_order": "none"}, "notes_on_the_results": {"notes": ["No value is given. In PBEsol it has an imaginary harmonic phonon, of 3.3i meV at q = (0.33, 0, 0.33) in the reciprocal axes of the cell that is given. The crystal may distort, or be held by its atoms' own motion, or the functional may be wrong. A mode this small can also come from too few k-points. In that phonon, Sn has 62% of the atoms' mean square displacement, Sr 21% and Ag 17%. That displacement is 80% along c and 20% in the plane of a and b. Of the mean square motion between Sn and its nearest neighbours (Ag), 1% is along the bonds and the rest across them. For the linear response, the crystal was first relaxed again in PBEsol, where its volume is 4.4% smaller.", "The remaining notes are on the crystal's structure and ground state.", "The crystal lies 20 meV per atom above another structure of this formula, one built by analogy with a form of EuAgSn, in space group Imm2."]}, "run_times": {"this_property": ["PBEsol single point (3 atoms, 150 k-points): 4 s on 4 vCPUs (Intel Xeon).", "PBEsol relaxation, 2 runs (3 atoms): 16 s (640 k-points, 6 steps) and 28 s (3,332 k-points, 3 steps) on 4 vCPUs (Intel Xeon).", "PBEsol+SOC DFPT electron–phonon coupling with its ground state, Boltzmann resistivity and Eliashberg equations, stopped early after an imaginary phonon (3 atoms, 9×9×9 k-mesh, 3×3×3 q-mesh): 1.8 min on 60 vCPUs (Intel Xeon).", "Together these used 1.8 vCPU-hours."]}}